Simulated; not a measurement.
{"formula": "KMgFe2Cl8", "space_group": "C2/m", "property": "Bader charges", "method": {"name": "r²SCAN+U+rVV10 (U = 2.5 eV on Fe), with Bader's analysis of the density", "program": "our DFT code", "known_error": "In our tests on over 100 crystals, our DFT code's and VASP's mean charges of an element differed by 0.01 e in the median, and by about 0.3 e at most, in perchlorates, where our DFT code's match a calculation with all the electrons."}, "notes": ["Sites are numbered by element in the order of the structure's list, and are given only where an element's atoms differ by 0.05 e or more.", "A Bader charge is not an oxidation state: in a salt it's usually smaller, and in an alloy it also counts how the atoms share the space.", "Our own script averages the atoms' charges, and gives any maximum of the density on a bond between two like atoms of a non-metal or metalloid to those atoms.", "Electrons between the atoms, as in an electride, count as an atom's unless the density has a maximum there.", "The remaining notes are on the crystal's structure and ground state.", "r²SCAN+U+rVV10 can choose the wrong magnetic order, or give one to a crystal that really has none."], "caution": "The crystal's structure or ground state is in some doubt; see the notes after the results.", "values": {"mean_charges_e": {"K": 0.89, "Mg": 1.74, "Fe": 1.5, "Cl": -0.71}, "charges_of_unlike_sites_e": {"Cl1": -0.71, "Cl2": -0.66, "Cl3": -0.73}, "mean_basin_volumes_Å3": {"K": 22.3, "Mg": 5.5, "Fe": 12.2, "Cl": 31.6}}, "structure": {"cell": {"a": 9.974, "b": 7.11, "c": 8.897, "beta": 96.87}, "sites": [["K", "2a", 0, 0, 0], ["Mg", "2c", 0, 0, 0.5], ["Fe", "4i", 0.3853, 0, 0.7164], ["Cl", "4i", 0.2469, 0, 0.496], ["Cl", "4i", 0.3125, 0, 0.9416], ["Cl", "8j", 0.0241, 0.243, 0.7071]], "relaxed_in": "r²SCAN+U+rVV10 (U = 2.5 eV on Fe)", "starting_structure": "a calculated one from the Alexandria database"}, "ground_state": {"method": "r²SCAN+U+rVV10", "program": "our DFT code", "energy_above_hull_meV_per_atom": 88, "magnetic_order": "ferromagnetic", "kind_of_order_is_decided_in_this_method": false}, "notes_on_the_results": {"notes": ["The basins leave out 3% of the cell, where the density is under 0.001 electrons per bohr³.", "The remaining notes are on the crystal's structure and ground state.", "The magnetic order is undecided, since the lowest states are too close to rank with confidence.", "The ground state's Fermi level lies about 0.1 eV above a gap of about 1.2 eV, with 1 electron between them for every 12 atoms, and less than 0.1 eV below a gap of about 1.6 eV, with 1 hole between them for every 12 atoms.", "The crystal comes out as a metal with its U, which suits insulators: a U favours moments, and an order of charges or orbitals that would open a gap can be missed."]}, "run_times": {"this_property": ["Our DFT code, r²SCAN+U+rVV10 single point with Bader charges (12 atoms, 300 k-points, spin-polarised): 37 s on 16 vCPUs (AMD EPYC)."]}}